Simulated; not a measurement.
{"formula": "LiLa4AuO8", "space_group": "Cmmm", "property": "refractive index and optical absorption", "method": {"name": "r²SCAN by independent particles, moved to HSE06's gap, without excitons, local fields, phonons or spin–orbit coupling", "program": "dft", "known_error": "In our tests on 54 crystals with direct gaps over 1.2 eV, it missed the refractive index measured below the gap by 3% on average, while Abbe numbers were about a quarter too high, and absorption near the edge was often only half the measured."}, "notes": ["If p, d or f levels of Au form a band edge, spin–orbit coupling mixes them, which can brighten a weak or forbidden transition, though not one that parity forbids, and can shrink the spread between polarisations. r²SCAN misplaces the f levels of La, so the transitions from or to them are unreliable.", "If this gap lies between the filled and the empty d levels of Au, excitations within that shell can absorb light far below it.", "The onsets share the error of HSE06's gap. In our one test on a compound with trivalent Cu, Ag or Au, the mixed-valent AgO, HSE06's gap was a few tenths of an eV narrower than the measured one, though it often overstates other metals' gaps between d levels.", "Coordinates of k are in the reciprocal axes of the conventional cell.", "The remaining notes are on the crystal's structure and ground state.", "In our tests on compounds of Rh, Ir, Pd, Pt or Au with oxygen or a halogen, the gap in r²SCAN was typically 30 to 50% narrower than HSE06's, which may itself be too wide."], "values": {"refractive_index_at_long_wavelengths": 2.08, "electronic_permittivity": 4.33, "refractive_index_at_589_nm": 2.13, "refractive_index_at_589_nm_by_polarisation": {"along a": 2.18, "along b": 2.02, "along c": 2.18}, "birefringence_at_long_wavelengths": 0.139, "birefringence_at_589_nm": 0.158, "abbe_number": 31, "onset_of_direct_absorption_at_1_per_μm_eV": 4.07, "onset_above_band_gap_eV": 0.7, "onset_of_direct_absorption_at_10_per_μm_eV": 5.09, "direct_absorption_at_589_nm_per_μm": 0, "efficiency_of_an_ideal_solar_cell_0.5_μm_thick_by_direct_absorption_percent": 0.4}, "structure": {"cell": {"a": 5.753, "b": 12.485, "c": 5.753}, "sites": [["Li", "2a", 0, 0, 0], ["La", "4i", 0, 0.351, 0], ["La", "4j", 0, 0.1496, 0.5], ["Au", "2c", 0.5, 0, 0.5], ["O", "8m", 0.25, 0.25, 0.2493], ["O", "8o", 0.2525, 0, 0.2526]], "relaxed_in": "r²SCAN", "starting_structure": "a measured one from the Crystallography Open Database"}, "ground_state": {"method": "r²SCAN", "program": "dft", "energy_above_hull_meV_per_atom": 0, "magnetic_order": "none"}, "notes_on_the_results": {"notes": ["Every transition is moved up by 1.26 eV, which makes the least direct gap 3.37 eV, as in HSE06. That is also its band gap.", "The transition across r²SCAN's least direct gap, at the zone-boundary point k = (0.5, 0.5, 0.5), is forbidden or nearly so: its Kane energy 2|p|²/m is under 0.01 eV. The first transition at that point whose mean Kane energy is 1 eV or more lies 2.73 eV higher.", "Direct absorption that is under 1 per μm, but can still matter in a thick piece, begins at the least direct gap of 3.37 eV.", "Some polarisation reaches 1 per μm at 4.05 eV, and at 4.32 eV all of them do, a spread of 0.27 eV. By axis, it is first reached at 4.06 eV along a, 4.32 eV along b and 4.05 eV along c. In between, the strongest absorption falls back to 1.8 per μm, at 4.22 eV.", "Up to 10 eV, the mean ε₂, smoothed, has peaks of 3.9 at 6.1 eV and 5.9 at 7.4 eV.", "In hindsight, the test on AgO probably shows no error of HSE06's."]}, "run_times": {"this_property": ["HSE06 single point (14 atoms, 48 k-points): 19 s on 16 vCPUs (AMD EPYC).", "r²SCAN single point with independent-particle optics, 2 runs (14 atoms, 96 k-points): 19 s (1 k-point for the optics, 69 empty bands) and 6.9 min (92 empty bands) on 4 vCPUs (AMD EPYC).", "Together these used 34 vCPU-minutes."]}}